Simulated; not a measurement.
{"series": "The ions of M(CO)5(N2), in the gas", "what_changes": "the central atom, M", "about": "These values are gathered from the members' own records, and the series may have further members that aren't given here. A pair of members is compared in the methods that have both. The methods disagree on it if two put it in opposite orders, each by more than any stated margin, and it's otherwise too close to tell if one is within that margin. Signs are counted likewise. A percentage is null where the mean size is within the margin. Agreement between methods doesn't show that they're right.", "quantities": [{"quantity": "the vertical ionisation energy, in eV", "methods_and_checks": ["Single points in PySCF, in a triple-zeta basis with diffuse functions (quadruple zeta for CCSD(T)), on ωB97X-D3(BJ) structures, with a shared spin–orbit shift and, unless the value is vertical, zero-point energy. A member may never have been made. The check that follows covers only the members that are marked as within it. On 24 measured vertical ionisation energies of transition metals' compounds (d⁰ and d¹⁰ halides and oxides, metallocenes and two carbonyls), ωB97M-V is off by a mean of 0.22 eV (2.3%), which passes the limit of 5% that was set beforehand, as do its trends."], "members": [{"member": "Cr(CO)5(N2)", "note": "It's within the check. ωB97M-V lies 0.35 eV outside the other functionals' range for this value, so the main value is unsure. In smaller compounds of transition metals where it did so, CCSD(T) usually lay towards the others.", "ωB97M-V": 7.91, "PBE0-D3(BJ)": 8.25, "r²SCAN-D4": 8.52, "B2GP-PLYP-D3(BJ)": 9.05}, {"member": "Mo(CO)5(N2)", "note": "It's within the check. ωB97M-V lies 0.37 eV outside the other functionals' range for this value, so the main value is unsure. In smaller compounds of transition metals where it did so, CCSD(T) usually lay towards the others.", "ωB97M-V": 8.08, "PBE0-D3(BJ)": 8.45, "r²SCAN-D4": 8.59, "B2GP-PLYP-D3(BJ)": 8.5}, {"member": "W(CO)5(N2)", "note": "ωB97M-V lies 0.39 eV outside the other functionals' range for this value, so the main value is unsure. In smaller compounds of transition metals where it did so, CCSD(T) usually lay towards the others.", "ωB97M-V": 7.97, "PBE0-D3(BJ)": 8.36, "r²SCAN-D4": 8.49, "B2GP-PLYP-D3(BJ)": 8.37}], "agreement": {"margin": 0.05, "all methods": {"on_each_member's_sign": {"agree": 3, "disagree": 0}, "on_each_pair's_order": {"agree": 1, "disagree": 2}}, "PBE0-D3(BJ) against ωB97M-V": {"on_each_member's_sign": {"agree": 3, "disagree": 0}, "on_each_pair's_order": {"agree": 3, "disagree": 0}, "mean_difference": 0.367, "mean_absolute_difference_as_percent_of_the_mean_size": 4.6, "mean_absolute_difference_in_changes_between_members_as_percent_of_their_mean_size": 29.4}, "r²SCAN-D4 against ωB97M-V": {"on_each_member's_sign": {"agree": 3, "disagree": 0}, "on_each_pair's_order": {"agree": 2, "disagree": 0, "too_close_to_tell": 1}, "mean_difference": 0.547, "mean_absolute_difference_as_percent_of_the_mean_size": 6.8, "mean_absolute_difference_in_changes_between_members_as_percent_of_their_mean_size": 58.8}, "B2GP-PLYP-D3(BJ) against ωB97M-V": {"on_each_member's_sign": {"agree": 3, "disagree": 0}, "on_each_pair's_order": {"agree": 1, "disagree": 2}, "mean_difference": 0.653, "mean_absolute_difference_as_percent_of_the_mean_size": 8.2, "mean_absolute_difference_in_changes_between_members_as_percent_of_their_mean_size": 435.3}}}, {"quantity": "the adiabatic ionisation energy, in eV", "methods_and_checks": ["Single points in PySCF, in a triple-zeta basis with diffuse functions (quadruple zeta for CCSD(T)), on ωB97X-D3(BJ) structures, with a shared spin–orbit shift and, unless the value is vertical, zero-point energy. A member may never have been made. Each ion has the lowest form that any start reached. Other isomers weren't searched for, and may lie lower. The check that follows covers only the members that are marked as within it. On 23 measured adiabatic ionisation energies of transition metals' compounds (small oxides, carbonyls, Cp compounds and three monofluorides), ωB97M-V is off by a mean of 0.22 eV (2.9%), which passes the limit of 5% that was set beforehand, as do its trends."], "members": [{"member": "Cr(CO)5(N2)", "note": "ωB97M-V lies 0.56 eV outside the other functionals' range for this value, so the main value is unsure. In smaller compounds of transition metals where it did so, CCSD(T) usually lay towards the others.", "ωB97M-V": 7.44, "PBE0-D3(BJ)": 8.0, "r²SCAN-D4": 8.38, "B2GP-PLYP-D3(BJ)": 8.96}, {"member": "Mo(CO)5(N2)", "note": "ωB97M-V lies 0.50 eV outside the other functionals' range for this value, so the main value is unsure. In smaller compounds of transition metals where it did so, CCSD(T) usually lay towards the others.", "ωB97M-V": 7.74, "PBE0-D3(BJ)": 8.23, "r²SCAN-D4": 8.44, "B2GP-PLYP-D3(BJ)": 8.32}, {"member": "W(CO)5(N2)", "note": "ωB97M-V lies 0.50 eV outside the other functionals' range for this value, so the main value is unsure. In smaller compounds of transition metals where it did so, CCSD(T) usually lay towards the others.", "ωB97M-V": 7.79, "PBE0-D3(BJ)": 8.29, "r²SCAN-D4": 8.49, "B2GP-PLYP-D3(BJ)": 8.31}], "agreement": {"margin": 0.05, "all methods": {"on_each_member's_sign": {"agree": 3, "disagree": 0}, "on_each_pair's_order": {"agree": 0, "disagree": 2, "too_close_to_tell": 1}}, "PBE0-D3(BJ) against ωB97M-V": {"on_each_member's_sign": {"agree": 3, "disagree": 0}, "on_each_pair's_order": {"agree": 2, "disagree": 0, "too_close_to_tell": 1}, "mean_difference": 0.517, "mean_absolute_difference_as_percent_of_the_mean_size": 6.7, "mean_absolute_difference_in_changes_between_members_as_percent_of_their_mean_size": 20.0}, "r²SCAN-D4 against ωB97M-V": {"on_each_member's_sign": {"agree": 3, "disagree": 0}, "on_each_pair's_order": {"agree": 2, "disagree": 0, "too_close_to_tell": 1}, "mean_difference": 0.78, "mean_absolute_difference_as_percent_of_the_mean_size": 10.2, "mean_absolute_difference_in_changes_between_members_as_percent_of_their_mean_size": 68.6}, "B2GP-PLYP-D3(BJ) against ωB97M-V": {"on_each_member's_sign": {"agree": 3, "disagree": 0}, "on_each_pair's_order": {"agree": 0, "disagree": 2, "too_close_to_tell": 1}, "mean_difference": 0.873, "mean_absolute_difference_as_percent_of_the_mean_size": 11.4, "mean_absolute_difference_in_changes_between_members_as_percent_of_their_mean_size": 285.7}}}, {"quantity": "the adiabatic electron affinity, in eV", "methods_and_checks": ["Single points in PySCF, in a triple-zeta basis with diffuse functions (quadruple zeta for CCSD(T)), on ωB97X-D3(BJ) structures, with a shared spin–orbit shift and, unless the value is vertical, zero-point energy. A member may never have been made. Each ion has the lowest form that any start reached. Other isomers weren't searched for, and may lie lower. The check that follows covers only the members that are marked as within it. On 36 measured adiabatic electron affinities of transition metals' compounds (mostly oxides and carbonyls, with only two halides), ωB97M-V is off by a mean of 0.20 eV (9.8%), which passes the limit of 12% that was set beforehand, as do its trends."], "members": [{"member": "Cr(CO)5(N2)", "note": "Cr(CO)5(N2)⁻ has 1 stretched or broken Cr–N bond (4.40 Å). Without the long bond, its pieces are C5CrO5 (Hirshfeld charge -1.00) and N2 (Hirshfeld charge +0.00). So this value isn't comparable with an intact ion's. In the reference determinant of B2GP-PLYP-D3(BJ), Cr(CO)5(N2)⁻ is a mixture of spins (⟨S²⟩ is 1.08, against 0.75 for a pure doublet), which makes B2GP-PLYP-D3(BJ) less sure.", "ωB97M-V": 1.13, "PBE0-D3(BJ)": 1.33, "r²SCAN-D4": 1.47, "B2GP-PLYP-D3(BJ)": 0.71}, {"member": "Mo(CO)5(N2)", "note": "Mo(CO)5(N2)⁻ has 1 stretched or broken Mo–N bond (4.57 Å). Without the long bond, its pieces are C5MoO5 (Hirshfeld charge -0.99) and N2 (Hirshfeld charge -0.01). So this value isn't comparable with an intact ion's.", "ωB97M-V": 1.05, "PBE0-D3(BJ)": 1.18, "r²SCAN-D4": 1.29, "B2GP-PLYP-D3(BJ)": 1.09}, {"member": "W(CO)5(N2)", "note": "W(CO)5(N2)⁻ has 1 stretched or broken W–N bond (4.50 Å). Without the long bond, its pieces are C5O5W (Hirshfeld charge -0.99) and N2 (Hirshfeld charge -0.01). So this value isn't comparable with an intact ion's.", "ωB97M-V": 1.15, "PBE0-D3(BJ)": 1.24, "r²SCAN-D4": 1.32, "B2GP-PLYP-D3(BJ)": 1.1}], "agreement": {"margin": 0.05, "all methods": {"on_each_member's_sign": {"agree": 3, "disagree": 0}, "on_each_pair's_order": {"agree": 0, "disagree": 2, "too_close_to_tell": 1}}, "PBE0-D3(BJ) against ωB97M-V": {"on_each_member's_sign": {"agree": 3, "disagree": 0}, "on_each_pair's_order": {"agree": 2, "disagree": 0, "too_close_to_tell": 1}, "mean_difference": 0.14, "mean_absolute_difference_as_percent_of_the_mean_size": 12.6, "mean_absolute_difference_in_changes_between_members_as_percent_of_their_mean_size": 110.0}, "r²SCAN-D4 against ωB97M-V": {"on_each_member's_sign": {"agree": 3, "disagree": 0}, "on_each_pair's_order": {"agree": 1, "disagree": 0, "too_close_to_tell": 2}, "mean_difference": 0.25, "mean_absolute_difference_as_percent_of_the_mean_size": 22.5, "mean_absolute_difference_in_changes_between_members_as_percent_of_their_mean_size": 170.0}, "B2GP-PLYP-D3(BJ) against ωB97M-V": {"on_each_member's_sign": {"agree": 3, "disagree": 0}, "on_each_pair's_order": {"agree": 0, "disagree": 1, "too_close_to_tell": 2}, "mean_difference": -0.143, "mean_absolute_difference_as_percent_of_the_mean_size": 15.3, "mean_absolute_difference_in_changes_between_members_as_percent_of_their_mean_size": 460.0}}}, {"quantity": "the peak of the total cross section for ionisation by electrons, in Å²", "methods_and_checks": ["The binary-encounter-Bethe (BEB) model, on PySCF's Hartree–Fock orbitals with its threshold moved to DFT's ionisation energy, or on G₀W₀'s levels from ωB97X-D3(BJ). Both have core potentials beyond Ne. On 1 measured peak cross section of a transition metal's compound, BEB on Hartree–Fock's levels is off by 0.30 Å² (2.0%), but that is too few to judge."], "members": [{"member": "Cr(CO)5(N2)", "BEB on Hartree–Fock's levels": 18.8, "BEB on G₀W₀'s levels": 22.0}, {"member": "Mo(CO)5(N2)", "BEB on Hartree–Fock's levels": 20.4, "BEB on G₀W₀'s levels": 23.9}, {"member": "W(CO)5(N2)", "BEB on Hartree–Fock's levels": 20.6, "BEB on G₀W₀'s levels": 24.0}], "agreement": {"BEB on G₀W₀'s levels against BEB on Hartree–Fock's levels": {"on_each_member's_sign": {"agree": 3, "disagree": 0}, "on_each_pair's_order": {"agree": 3, "disagree": 0}, "mean_difference": 3.37, "mean_absolute_difference_as_percent_of_the_mean_size": 16.9, "mean_absolute_difference_in_changes_between_members_as_percent_of_their_mean_size": 16.7}}}, {"quantity": "the mean static electronic polarisability, in Å³", "methods_and_checks": ["ωB97M-V without its VV10 term, in PySCF, with all electrons in x2c-TZVPPall and diffuse functions. The polarisability is the electronic part alone, from the dipole in small static fields. The check that follows covers only the members that are marked as within it. On 16 measured polarisabilities (of hydrides, halides, three metallocenes and OsO4), ωB97M-V is off by a mean of 0.31 Å³ (3.6%), which passes the limit of 6% that was set beforehand, as do its trends."], "members": [{"member": "Cr(CO)5(N2)", "ωB97M-V": 18.7}, {"member": "Mo(CO)5(N2)", "ωB97M-V": 21.2}, {"member": "W(CO)5(N2)", "ωB97M-V": 22.0}]}]}